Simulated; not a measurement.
{"material": "amorphous Ga₀.₈La₀.₂O₁.₅ on 4H-SiC", "family": "amorphous insulators on GaN and silicon carbide", "design": {"channel": "4H-SiC", "host": "Ga", "guest": "La", "share": 0.2, "nitrogen": 0}, "what": "one periodic stack of amorphous Ga₀.₈La₀.₂O₁.₅ and 4H-SiC(0001), with two interfaces", "formula": "Ga35La9C120H24O78Si120", "method": "Quenched from the melt with the learned potential PET-MAD, and partly relaxed in r²SCAN with the channel's inner planes held. The barriers use this stack's line-up, HSE06 edges for the channel, and dielectric-dependent PBE0 edges for the vibrating glass. The channel is two mirrored halves, whose backs are capped with hydrogen and face each other across a gap.", "check_against_measurements": {"summary": "Barriers for holes were compared with 18 photoemission values from three groups, mostly of simple oxides on GaN. A change of insulator within one group's values was 0.63 eV off, against 1.03 eV for predicting no change, but among the metal oxides alone it was hardly better than predicting no change. Barriers for electrons failed the same check (1.6 eV off, no better than no change), and oxynitrides, the interface's own dipole and the other properties are unchecked.", "properties": {"barrier for holes": {"bar": "missed, with an error in a change of 0.63 eV, where 0.5 was allowed and predicting no change gives 1.03", "least_change_taken_as_resolved": "0.65 eV"}}, "failed": {"barrier for electrons": "an error in a change of 1.63 eV, against a bar of 0.50 and 1.60 for predicting no change"}}, "known_limit": "Against 12 measured cases on GaN and SiC, ten of this method's conduction edges were within about 0.8 eV, as often high as low. MgO's was about 3 eV too low, and that of an oxide of Al and Ti 1.5 eV too high. So a change in the barrier for electrons between insulators was no better than predicting none.", "caveats": ["By our own rule, a cell is partly crystallised if its cations' strongest Bragg peak is over half a perfect crystal's. Glassy ones have 0.15 to 0.4 of it, and some lie between.", "The hybrid's gaps of these glasses can miss those of real films by about 2 eV either way. Silica's is 9.9 eV against a measured 8.9 (Afanas'ev and Stesmans, 2000), and MgO's barriers on GaN are 2.3 eV for holes and 0.1 for electrons, against a measured 1.2 and 2.8 (Supardan and colleagues, 2019)."], "quench_ps": 13.8, "partly_crystallised": false, "strongest_bragg_peak_of_the_cations": 0.209, "barriers_ev": {"electrons": -0.347, "holes": 2.264}, "r2scan_gap_at_one_k_point_ev": 2.649, "largest_force_left_ev_angstrom": 0.119, "structure_from_learned_potential": {"lattice_angstrom": [[9.228, 5.328, 0.0], [-9.228, 5.328, 0.0], [0.0, 0.0, 46.381]], "sites_fractional": [["Si", 0.0016, 0.5041, 0.5925], ["Si", 0.168, 0.8411, 0.5912], ["Si", 0.0014, 0.0036, 0.5903], ["Si", 0.1692, 0.3353, 0.5927], ["Si", 0.3403, 0.6754, 0.592], ["Si", 0.3394, 0.1728, 0.5892], ["Si", 0.5041, 0.5075, 0.5904], ["Si", 0.6705, 0.8385, 0.5905], ["Si", 0.4992, 0.0034, 0.5886], ["Si", 0.6701, 0.3399, 0.5905], ["Si", 0.8345, 0.6714, 0.5894], ["Si", 0.8312, 0.1711, 0.592], ["C", 0.1694, 0.672, 0.5792], ["C", 0.3326, 0.0024, 0.5762], ["C", 0.1688, 0.1702, 0.5776], ["C", 0.3335, 0.5042, 0.5785], ["C", 0.5032, 0.8376, 0.5768], ["C", 0.5045, 0.3402, 0.5767], ["C", 0.6699, 0.6724, 0.5765], ["C", 0.8365, 0.0064, 0.5777], ["C", 0.6671, 0.1714, 0.577], ["C", 0.837, 0.5048, 0.5773], ["C", 0.0015, 0.8377, 0.5771], ["C", 0.002, 0.3371, 0.579], ["Si", 0.1671, 0.6674, 0.5373], ["Si", 0.3327, 0.9999, 0.536], ["Si", 0.1667, 0.1675, 0.5367], ["Si", 0.3328, 0.5006, 0.5372], ["Si", 0.5004, 0.8335, 0.5364], ["Si", 0.501, 0.3346, 0.5363], ["Si", 0.6671, 0.6675, 0.5362], ["Si", 0.8339, 0.0014, 0.5368], ["Si", 0.6669, 0.1676, 0.5364], ["Si", 0.8339, 0.5005, 0.5365], ["Si", 0.0003, 0.8341, 0.5363], ["Si", 0.0004, 0.334, 0.5375], ["C", 0.1667, 0.5, 0.5231], ["C", 0.3333, 0.8333, 0.5231], ["C", 0.1667, 1.0, 0.5231], ["C", 0.3333, 0.3333, 0.5231], ["C", 0.5, 0.6667, 0.5231], ["C", 0.5, 0.1667, 0.5231], ["C", 0.6667, 0.5, 0.5231], ["C", 0.8333, 0.8333, 0.5231], ["C", 0.6667, 1.0, 0.5231], ["C", 0.8333, 0.3333, 0.5231], ["C", 0.0, 0.6667, 0.5231], ["C", 0.0, 0.1667, 0.5231], ["Si", 0.1667, 0.5, 0.4823], ["Si", 0.3333, 0.8333, 0.4823], ["Si", 0.1667, 1.0, 0.4823], ["Si", 0.3333, 0.3333, 0.4823], ["Si", 0.5, 0.6667, 0.4823], ["Si", 0.5, 0.1667, 0.4823], ["Si", 0.6667, 0.5, 0.4823], ["Si", 0.8333, 0.8333, 0.4823], ["Si", 0.6667, 1.0, 0.4823], ["Si", 0.8333, 0.3333, 0.4823], ["Si", 0.0, 0.6667, 0.4823], ["Si", 0.0, 0.1667, 0.4823], ["C", 0.1667, 0.6667, 0.4687], ["C", 0.3333, 0.0, 0.4687], ["C", 0.1667, 0.1667, 0.4687], ["C", 0.3333, 0.5, 0.4687], ["C", 0.5, 0.8333, 0.4687], ["C", 0.5, 0.3333, 0.4687], ["C", 0.6667, 0.6667, 0.4687], ["C", 0.8333, 0.0, 0.4687], ["C", 0.6667, 0.1667, 0.4687], ["C", 0.8333, 0.5, 0.4687], ["C", 0.0, 0.8333, 0.4687], ["C", 0.0, 0.3333, 0.4687], ["Si", 0.1667, 0.6667, 0.428], ["Si", 0.3333, 0.0, 0.428], ["Si", 0.1667, 0.1667, 0.428], ["Si", 0.3333, 0.5, 0.428], ["Si", 0.5, 0.8333, 0.428], ["Si", 0.5, 0.3333, 0.428], ["Si", 0.6667, 0.6667, 0.428], ["Si", 0.8333, 0.0, 0.428], ["Si", 0.6667, 0.1667, 0.428], ["Si", 0.8333, 0.5, 0.428], ["Si", 0.0, 0.8333, 0.428], ["Si", 0.0, 0.3333, 0.428], ["C", 1.0, 0.5, 0.4145], ["C", 0.1667, 0.8333, 0.4145], ["C", 0.0, 0.0, 0.4145], ["C", 0.1667, 0.3333, 0.4145], ["C", 0.3333, 0.6667, 0.4145], ["C", 0.3333, 0.1667, 0.4145], ["C", 0.5, 0.5, 0.4145], ["C", 0.6667, 0.8333, 0.4145], ["C", 0.5, 1.0, 0.4145], ["C", 0.6667, 0.3333, 0.4145], ["C", 0.8333, 0.6667, 0.4145], ["C", 0.8333, 0.1667, 0.4145], ["Si", 1.0, 0.5, 0.3737], ["Si", 0.1667, 0.8333, 0.3737], ["Si", 0.0, 0.0, 0.3737], ["Si", 0.1667, 0.3333, 0.3737], ["Si", 0.3333, 0.6667, 0.3737], ["Si", 0.3333, 0.1667, 0.3737], ["Si", 0.5, 0.5, 0.3737], ["Si", 0.6667, 0.8333, 0.3737], ["Si", 0.5, 1.0, 0.3737], ["Si", 0.6667, 0.3333, 0.3737], ["Si", 0.8333, 0.6667, 0.3737], ["Si", 0.8333, 0.1667, 0.3737], ["C", 0.1667, 0.6667, 0.3601], ["C", 0.3333, 0.0, 0.3601], ["C", 0.1667, 0.1667, 0.3601], ["C", 0.3333, 0.5, 0.3601], ["C", 0.5, 0.8333, 0.3601], ["C", 0.5, 0.3333, 0.3601], ["C", 0.6667, 0.6667, 0.3601], ["C", 0.8333, 0.0, 0.3601], ["C", 0.6667, 0.1667, 0.3601], ["C", 0.8333, 0.5, 0.3601], ["C", 0.0, 0.8333, 0.3601], ["C", 0.0, 0.3333, 0.3601], ["H", 0.1667, 0.6667, 0.337], ["H", 0.3333, 0.0, 0.337], ["H", 0.1667, 0.1667, 0.337], ["H", 0.3333, 0.5, 0.337], ["H", 0.5, 0.8333, 0.337], ["H", 0.5, 0.3333, 0.337], ["H", 0.6667, 0.6667, 0.337], ["H", 0.8333, 0.0, 0.337], ["H", 0.6667, 0.1667, 0.337], ["H", 0.8333, 0.5, 0.337], ["H", 0.0, 0.8333, 0.337], ["H", 0.0, 0.3333, 0.337], ["Si", 0.0027, 0.5028, 0.0006], ["Si", 0.1709, 0.8354, 0.9999], ["Si", 0.9999, 0.0014, 0.9992], ["Si", 0.1653, 0.3347, 0.0013], ["Si", 0.3345, 0.6643, 0.0009], ["Si", 0.3347, 0.1716, 0.9988], ["Si", 0.5042, 0.5007, 0.9999], ["Si", 0.666, 0.8298, 0.9995], ["Si", 0.4982, 0.9975, 0.999], ["Si", 0.6676, 0.3352, 0.0016], ["Si", 0.8364, 0.6695, 0.9996], ["Si", 0.8329, 0.1714, 0.0002], ["C", 0.1688, 0.6674, 0.0139], ["C", 0.3354, 0.0046, 0.0129], ["C", 0.1671, 0.1677, 0.0131], ["C", 0.3355, 0.4989, 0.0137], ["C", 0.5007, 0.8325, 0.0133], ["C", 0.5006, 0.3338, 0.0137], ["C", 0.669, 0.6672, 0.0138], ["C", 0.832, 0.0015, 0.0124], ["C", 0.6648, 0.166, 0.0135], ["C", 0.8357, 0.5024, 0.0136], ["C", 0.0022, 0.8354, 0.0132], ["C", 0.9996, 0.3351, 0.0143], ["Si", 0.1669, 0.6668, 0.0544], ["Si", 0.3338, 0.0012, 0.0538], ["Si", 0.1669, 0.1664, 0.0541], ["Si", 0.334, 0.4999, 0.0544], ["Si", 0.5002, 0.8333, 0.0541], ["Si", 0.4997, 0.3331, 0.0544], ["Si", 0.6671, 0.6668, 0.0543], ["Si", 0.8329, 0.0001, 0.0538], ["Si", 0.666, 0.166, 0.0543], ["Si", 0.834, 0.5008, 0.0544], ["Si", 0.0003, 0.8337, 0.054], ["Si", 0.9998, 0.3335, 0.0547], ["C", 0.1667, 0.5, 0.0677], ["C", 0.3333, 0.8333, 0.0677], ["C", 0.1667, 1.0, 0.0677], ["C", 0.3333, 0.3333, 0.0677], ["C", 0.5, 0.6667, 0.0677], ["C", 0.5, 0.1667, 0.0677], ["C", 0.6667, 0.5, 0.0677], ["C", 0.8333, 0.8333, 0.0677], ["C", 0.6667, 1.0, 0.0677], ["C", 0.8333, 0.3333, 0.0677], ["C", 0.0, 0.6667, 0.0677], ["C", 0.0, 0.1667, 0.0677], ["Si", 0.1667, 0.5, 0.1086], ["Si", 0.3333, 0.8333, 0.1086], ["Si", 0.1667, 1.0, 0.1086], ["Si", 0.3333, 0.3333, 0.1086], ["Si", 0.5, 0.6667, 0.1086], ["Si", 0.5, 0.1667, 0.1086], ["Si", 0.6667, 0.5, 0.1086], ["Si", 0.8333, 0.8333, 0.1086], ["Si", 0.6667, 1.0, 0.1086], ["Si", 0.8333, 0.3333, 0.1086], ["Si", 0.0, 0.6667, 0.1086], ["Si", 0.0, 0.1667, 0.1086], ["C", 0.1667, 0.6667, 0.1222], ["C", 0.3333, 0.0, 0.1222], ["C", 0.1667, 0.1667, 0.1222], ["C", 0.3333, 0.5, 0.1222], ["C", 0.5, 0.8333, 0.1222], ["C", 0.5, 0.3333, 0.1222], ["C", 0.6667, 0.6667, 0.1222], ["C", 0.8333, 0.0, 0.1222], ["C", 0.6667, 0.1667, 0.1222], ["C", 0.8333, 0.5, 0.1222], ["C", 0.0, 0.8333, 0.1222], ["C", 0.0, 0.3333, 0.1222], ["Si", 0.1667, 0.6667, 0.1629], ["Si", 0.3333, 0.0, 0.1629], ["Si", 0.1667, 0.1667, 0.1629], ["Si", 0.3333, 0.5, 0.1629], ["Si", 0.5, 0.8333, 0.1629], ["Si", 0.5, 0.3333, 0.1629], ["Si", 0.6667, 0.6667, 0.1629], ["Si", 0.8333, 0.0, 0.1629], ["Si", 0.6667, 0.1667, 0.1629], ["Si", 0.8333, 0.5, 0.1629], ["Si", 0.0, 0.8333, 0.1629], ["Si", 0.0, 0.3333, 0.1629], ["C", 1.0, 0.5, 0.1763], ["C", 0.1667, 0.8333, 0.1763], ["C", 0.0, 0.0, 0.1763], ["C", 0.1667, 0.3333, 0.1763], ["C", 0.3333, 0.6667, 0.1763], ["C", 0.3333, 0.1667, 0.1763], ["C", 0.5, 0.5, 0.1763], ["C", 0.6667, 0.8333, 0.1763], ["C", 0.5, 1.0, 0.1763], ["C", 0.6667, 0.3333, 0.1763], ["C", 0.8333, 0.6667, 0.1763], ["C", 0.8333, 0.1667, 0.1763], ["Si", 1.0, 0.5, 0.2171], ["Si", 0.1667, 0.8333, 0.2171], ["Si", 0.0, 0.0, 0.2171], ["Si", 0.1667, 0.3333, 0.2171], ["Si", 0.3333, 0.6667, 0.2171], ["Si", 0.3333, 0.1667, 0.2171], ["Si", 0.5, 0.5, 0.2171], ["Si", 0.6667, 0.8333, 0.2171], ["Si", 0.5, 1.0, 0.2171], ["Si", 0.6667, 0.3333, 0.2171], ["Si", 0.8333, 0.6667, 0.2171], ["Si", 0.8333, 0.1667, 0.2171], ["C", 0.1667, 0.6667, 0.2307], ["C", 0.3333, 0.0, 0.2307], ["C", 0.1667, 0.1667, 0.2307], ["C", 0.3333, 0.5, 0.2307], ["C", 0.5, 0.8333, 0.2307], ["C", 0.5, 0.3333, 0.2307], ["C", 0.6667, 0.6667, 0.2307], ["C", 0.8333, 0.0, 0.2307], ["C", 0.6667, 0.1667, 0.2307], ["C", 0.8333, 0.5, 0.2307], ["C", 0.0, 0.8333, 0.2307], ["C", 0.0, 0.3333, 0.2307], ["H", 0.1667, 0.6667, 0.2538], ["H", 0.3333, 0.0, 0.2538], ["H", 0.1667, 0.1667, 0.2538], ["H", 0.3333, 0.5, 0.2538], ["H", 0.5, 0.8333, 0.2538], ["H", 0.5, 0.3333, 0.2538], ["H", 0.6667, 0.6667, 0.2538], ["H", 0.8333, 0.0, 0.2538], ["H", 0.6667, 0.1667, 0.2538], ["H", 0.8333, 0.5, 0.2538], ["H", 0.0, 0.8333, 0.2538], ["H", 0.0, 0.3333, 0.2538], ["O", 0.2093, 0.103, 0.6689], ["O", 0.9954, 0.511, 0.6283], ["Ga", 0.9082, 0.002, 0.7049], ["O", 0.2541, 0.0818, 0.7771], ["O", 0.6746, 0.7621, 0.7933], ["La", 0.7198, 0.0913, 0.7619], ["Ga", 0.8334, 0.9456, 0.8055], ["O", 0.228, 0.6807, 0.9201], ["O", 0.1625, 0.2186, 0.8069], ["O", 0.3191, 0.367, 0.8606], ["Ga", 0.3466, 0.5759, 0.8572], ["O", 0.9896, 0.6784, 0.6707], ["O", 0.5213, 0.6211, 0.8746], ["O", 0.3614, 0.5828, 0.8168], ["Ga", 0.3332, 0.0265, 0.6488], ["Ga", 0.677, 0.6618, 0.9435], ["Ga", 0.6671, 0.2859, 0.8752], ["Ga", 0.4931, 0.0311, 0.6992], ["O", 0.8308, 0.1885, 0.9647], ["O", 0.1703, 0.3228, 0.6282], ["O", 0.3563, 0.6966, 0.6276], ["O", 0.269, 0.0921, 0.8466], ["O", 0.6072, 0.978, 0.6727], ["O", 0.5383, 0.8755, 0.9141], ["O", 0.6801, 0.6428, 0.7252], ["O", 0.6358, 0.8598, 0.8442], ["Ga", 0.158, 0.3038, 0.8859], ["O", 0.9352, 0.9107, 0.8332], ["Ga", 0.6049, 0.6328, 0.7629], ["O", 0.9067, 0.59, 0.7312], ["O", 0.8435, 0.3336, 0.8574], ["O", 0.7305, 0.927, 0.7235], ["La", 0.1947, 0.6519, 0.6676], ["O", 0.0095, 0.6504, 0.88], ["Ga", 0.6523, 0.1336, 0.647], ["O", 0.0006, 0.9948, 0.6267], ["La", 0.4247, 0.2814, 0.8104], ["O", 0.6776, 0.3419, 0.9659], ["O", 0.6748, 0.8411, 0.6252], ["La", 0.6635, 0.3708, 0.7376], ["O", 0.474, 0.679, 0.6802], ["Ga", 0.8423, 0.1553, 0.8515], ["O", 0.0793, 0.0626, 0.7274], ["Ga", 0.1022, 0.0899, 0.8377], ["Ga", 0.1745, 0.5028, 0.9395], ["Ga", 0.0291, 0.5256, 0.7425], ["O", 0.4047, 0.1674, 0.7209], ["O", 0.8073, 0.8041, 0.9132], ["O", 0.0987, 0.1358, 0.9123], ["O", 0.7485, 0.0604, 0.8832], ["Ga", 0.2112, 0.7521, 0.8846], ["O", 0.1591, 0.3403, 0.9659], ["O", 0.8159, 0.172, 0.627], ["La", 0.7586, 0.721, 0.8665], ["Ga", 0.8424, 0.3478, 0.9438], ["O", 0.6245, 0.5168, 0.9152], ["O", 0.9914, 0.3809, 0.9162], ["O", 0.3322, 0.6543, 0.9654], ["Ga", 0.8501, 0.6629, 0.7008], ["O", 0.4127, 0.2505, 0.9065], ["O", 0.5234, 0.0944, 0.8683], ["O", 0.1474, 0.4728, 0.8652], ["O", 0.6069, 0.4054, 0.8583], ["Ga", 0.5943, 0.7493, 0.7105], ["La", 0.1006, 0.4005, 0.7998], ["Ga", 0.394, 0.8208, 0.9409], ["Ga", 0.2707, 0.4601, 0.7275], ["O", 0.1762, 0.6205, 0.7703], ["O", 0.494, 0.9835, 0.9641], ["O", 0.3181, 0.898, 0.6781], ["O", 0.521, 0.5, 0.9648], ["O", 0.3559, 0.1771, 0.6239], ["O", 0.8197, 0.116, 0.8134], ["La", 0.4758, 0.3758, 0.6612], ["Ga", 0.5166, 0.7686, 0.8135], ["O", 0.6843, 0.3499, 0.6264], ["O", 0.9188, 0.0301, 0.7716], ["O", 0.9058, 0.3588, 0.7629], ["O", 0.4888, 0.8748, 0.7866], ["O", 1.0, 0.0068, 0.9642], ["La", 0.7996, 0.0146, 0.9288], ["Ga", 0.4812, 0.432, 0.8847], ["O", 0.7219, 0.4905, 0.6798], ["O", 0.8442, 0.6759, 0.6253], ["O", 0.5215, 0.1705, 0.6682], ["O", 0.4884, 0.0036, 0.6239], ["Ga", 0.3577, 0.7592, 0.7593], ["O", 0.8373, 0.6749, 0.9641], ["Ga", 0.5585, 0.3407, 0.9361], ["O", 0.5126, 0.5171, 0.6248], ["Ga", 0.9875, 0.4687, 0.8815], ["O", 0.9702, 0.155, 0.6809], ["O", 0.3209, 0.3666, 0.7014], ["O", 0.1812, 0.8355, 0.9654], ["Ga", 0.355, 0.0932, 0.8806], ["O", 0.7023, 0.3082, 0.9146], ["O", 0.0235, 0.1815, 0.859], ["Ga", 0.836, 0.5157, 0.6463], ["Ga", 0.9861, 0.8329, 0.6487], ["O", 0.5516, 0.4531, 0.7743], ["O", 0.1572, 0.5332, 0.7137], ["O", 0.8881, 0.8404, 0.6834], ["Ga", 0.1167, 0.1346, 0.7665], ["O", 0.2449, 0.9264, 0.8995], ["O", 0.6648, 0.8143, 0.9639], ["O", 0.166, 0.8608, 0.6274], ["O", 0.3426, 0.1973, 0.9628], ["Ga", 0.2437, 0.1665, 0.7067], ["Ga", 0.5334, 0.8109, 0.6499], ["Ga", 0.3873, 0.0671, 0.7554], ["O", 0.4445, 0.6481, 0.7427], ["Ga", 0.0797, 0.1621, 0.6513], ["O", 0.5524, 0.1913, 0.7766], ["Ga", 0.2299, 0.2514, 0.94], ["Ga", 0.5497, 0.9212, 0.8749], ["O", 0.1889, 0.3402, 0.7585], ["La", 0.048, 0.8652, 0.9315], ["O", 0.3935, 0.9152, 0.7362], ["O", 0.0038, 0.4973, 0.9648], ["O", 0.6542, 0.164, 0.7211], ["O", 0.2741, 0.422, 0.9172], ["O", 0.36, 0.7695, 0.862]]}, "structure_after_r2scan": {"lattice_angstrom": [[9.228, 5.328, 0.0], [-9.228, 5.328, 0.0], [0.0, 0.0, 46.381]], "sites_fractional": [["Si", 0.9989, 0.4999, 0.592], ["Si", 0.1646, 0.8364, 0.5906], ["Si", 0.9974, 0.9983, 0.5901], ["Si", 0.1655, 0.3298, 0.5929], ["Si", 0.3366, 0.6704, 0.5916], ["Si", 0.3365, 0.1685, 0.5894], ["Si", 0.501, 0.5033, 0.5905], ["Si", 0.6677, 0.8344, 0.5903], ["Si", 0.4962, 0.999, 0.5883], ["Si", 0.6667, 0.3363, 0.5903], ["Si", 0.8321, 0.6678, 0.5894], ["Si", 0.8279, 0.1669, 0.592], ["C", 0.1667, 0.6682, 0.5789], ["C", 0.3302, 0.999, 0.5761], ["C", 0.166, 0.1657, 0.5778], ["C", 0.3303, 0.4997, 0.5785], ["C", 0.5005, 0.8337, 0.5766], ["C", 0.501, 0.3363, 0.5767], ["C", 0.6673, 0.6684, 0.5765], ["C", 0.8336, 0.003, 0.5776], ["C", 0.6643, 0.1679, 0.577], ["C", 0.8344, 0.5014, 0.5771], ["C", 0.9985, 0.8336, 0.5768], ["C", 0.9992, 0.3329, 0.5791], ["Si", 0.1667, 0.6667, 0.5372], ["Si", 0.3323, 0.9995, 0.536], ["Si", 0.1663, 0.1667, 0.5368], ["Si", 0.3322, 0.4996, 0.5372], ["Si", 0.5, 0.8328, 0.5363], ["Si", 0.5004, 0.334, 0.5364], ["Si", 0.6667, 0.6668, 0.5363], ["Si", 0.8334, 0.0008, 0.5368], ["Si", 0.6665, 0.1671, 0.5365], ["Si", 0.8335, 0.5, 0.5365], ["Si", 0.9998, 0.8334, 0.5363], ["Si", 1.0, 0.3331, 0.5375], ["C", 0.1667, 0.5, 0.5231], ["C", 0.3333, 0.8333, 0.5231], ["C", 0.1667, 1.0, 0.5231], ["C", 0.3333, 0.3333, 0.5231], ["C", 0.5, 0.6667, 0.5231], ["C", 0.5, 0.1667, 0.5231], ["C", 0.6667, 0.5, 0.5231], ["C", 0.8333, 0.8333, 0.5231], ["C", 0.6667, 1.0, 0.5231], ["C", 0.8333, 0.3333, 0.5231], ["C", 0.0, 0.6667, 0.5231], ["C", 0.0, 0.1667, 0.5231], ["Si", 0.1667, 0.5, 0.4823], ["Si", 0.3333, 0.8333, 0.4823], ["Si", 0.1667, 1.0, 0.4823], ["Si", 0.3333, 0.3333, 0.4823], ["Si", 0.5, 0.6667, 0.4823], ["Si", 0.5, 0.1667, 0.4823], ["Si", 0.6667, 0.5, 0.4823], ["Si", 0.8333, 0.8333, 0.4823], ["Si", 0.6667, 1.0, 0.4823], ["Si", 0.8333, 0.3333, 0.4823], ["Si", 0.0, 0.6667, 0.4823], ["Si", 0.0, 0.1667, 0.4823], ["C", 0.1667, 0.6667, 0.4687], ["C", 0.3333, 0.0, 0.4687], ["C", 0.1667, 0.1667, 0.4687], ["C", 0.3333, 0.5, 0.4687], ["C", 0.5, 0.8333, 0.4687], ["C", 0.5, 0.3333, 0.4687], ["C", 0.6667, 0.6667, 0.4687], ["C", 0.8333, 0.0, 0.4687], ["C", 0.6667, 0.1667, 0.4687], ["C", 0.8333, 0.5, 0.4687], ["C", 0.0, 0.8333, 0.4687], ["C", 0.0, 0.3333, 0.4687], ["Si", 0.1667, 0.6667, 0.428], ["Si", 0.3333, 0.0, 0.428], ["Si", 0.1667, 0.1667, 0.428], ["Si", 0.3333, 0.5, 0.428], ["Si", 0.5, 0.8333, 0.428], ["Si", 0.5, 0.3333, 0.428], ["Si", 0.6667, 0.6667, 0.428], ["Si", 0.8333, 0.0, 0.428], ["Si", 0.6667, 0.1667, 0.428], ["Si", 0.8333, 0.5, 0.428], ["Si", 0.0, 0.8333, 0.428], ["Si", 0.0, 0.3333, 0.428], ["C", 1.0, 0.5, 0.4145], ["C", 0.1667, 0.8333, 0.4145], ["C", 0.0, 0.0, 0.4145], ["C", 0.1667, 0.3333, 0.4145], ["C", 0.3333, 0.6667, 0.4145], ["C", 0.3333, 0.1667, 0.4145], ["C", 0.5, 0.5, 0.4145], ["C", 0.6667, 0.8333, 0.4145], ["C", 0.5, 1.0, 0.4145], ["C", 0.6667, 0.3333, 0.4145], ["C", 0.8333, 0.6667, 0.4145], ["C", 0.8333, 0.1667, 0.4145], ["Si", 1.0, 0.5, 0.3737], ["Si", 0.1667, 0.8333, 0.3737], ["Si", 0.0, 0.0, 0.3737], ["Si", 0.1667, 0.3333, 0.3737], ["Si", 0.3333, 0.6667, 0.3737], ["Si", 0.3333, 0.1667, 0.3737], ["Si", 0.5, 0.5, 0.3737], ["Si", 0.6667, 0.8333, 0.3737], ["Si", 0.5, 1.0, 0.3737], ["Si", 0.6667, 0.3333, 0.3737], ["Si", 0.8333, 0.6667, 0.3737], ["Si", 0.8333, 0.1667, 0.3737], ["C", 0.1667, 0.6667, 0.3601], ["C", 0.3333, 0.0, 0.3601], ["C", 0.1667, 0.1667, 0.3601], ["C", 0.3333, 0.5, 0.3601], ["C", 0.5, 0.8333, 0.3601], ["C", 0.5, 0.3333, 0.3601], ["C", 0.6667, 0.6667, 0.3601], ["C", 0.8333, 0.0, 0.3601], ["C", 0.6667, 0.1667, 0.3601], ["C", 0.8333, 0.5, 0.3601], ["C", 0.0, 0.8333, 0.3601], ["C", 0.0, 0.3333, 0.3601], ["H", 0.1667, 0.6667, 0.337], ["H", 0.3333, 0.0, 0.337], ["H", 0.1667, 0.1667, 0.337], ["H", 0.3333, 0.5, 0.337], ["H", 0.5, 0.8333, 0.337], ["H", 0.5, 0.3333, 0.337], ["H", 0.6667, 0.6667, 0.337], ["H", 0.8333, 0.0, 0.337], ["H", 0.6667, 0.1667, 0.337], ["H", 0.8333, 0.5, 0.337], ["H", 0.0, 0.8333, 0.337], ["H", 0.0, 0.3333, 0.337], ["Si", 0.9991, 0.4975, 0.0004], ["Si", 0.1712, 0.8327, 0.999], ["Si", 0.004, 0.0031, 0.9997], ["Si", 0.1644, 0.333, 0.0022], ["Si", 0.3318, 0.6606, 0.0006], ["Si", 0.3368, 0.1707, 0.999], ["Si", 0.501, 0.5004, 0.0007], ["Si", 0.6647, 0.8256, 0.0003], ["Si", 0.4989, 0.9943, 0.999], ["Si", 0.6662, 0.3324, 0.0014], ["Si", 0.8327, 0.6648, 0.9998], ["Si", 0.8321, 0.1671, 0.0007], ["C", 0.1662, 0.665, 0.0134], ["C", 0.335, 0.0016, 0.0123], ["C", 0.1696, 0.1677, 0.0136], ["C", 0.3331, 0.4974, 0.0144], ["C", 0.4993, 0.8294, 0.0135], ["C", 0.5006, 0.3329, 0.0137], ["C", 0.6682, 0.6644, 0.0146], ["C", 0.8332, 0.9987, 0.0124], ["C", 0.664, 0.1636, 0.0135], ["C", 0.8338, 0.4992, 0.0136], ["C", 0.0023, 0.8331, 0.0121], ["C", 0.9981, 0.332, 0.0147], ["Si", 0.1663, 0.6663, 0.0541], ["Si", 0.3337, 0.0007, 0.0537], ["Si", 0.1676, 0.1667, 0.0543], ["Si", 0.3335, 0.4998, 0.0546], ["Si", 0.4997, 0.8325, 0.0541], ["Si", 0.4998, 0.3329, 0.0544], ["Si", 0.6669, 0.6662, 0.0546], ["Si", 0.8332, 0.9996, 0.0538], ["Si", 0.6656, 0.1656, 0.0542], ["Si", 0.8335, 0.5001, 0.0543], ["Si", 0.0005, 0.8332, 0.0536], ["Si", 0.9994, 0.3332, 0.0548], ["C", 0.1667, 0.5, 0.0677], ["C", 0.3333, 0.8333, 0.0677], ["C", 0.1667, 1.0, 0.0677], ["C", 0.3333, 0.3333, 0.0677], ["C", 0.5, 0.6667, 0.0677], ["C", 0.5, 0.1667, 0.0677], ["C", 0.6667, 0.5, 0.0677], ["C", 0.8333, 0.8333, 0.0677], ["C", 0.6667, 1.0, 0.0677], ["C", 0.8333, 0.3333, 0.0677], ["C", 0.0, 0.6667, 0.0677], ["C", 0.0, 0.1667, 0.0677], ["Si", 0.1667, 0.5, 0.1086], ["Si", 0.3333, 0.8333, 0.1086], ["Si", 0.1667, 1.0, 0.1086], ["Si", 0.3333, 0.3333, 0.1086], ["Si", 0.5, 0.6667, 0.1086], ["Si", 0.5, 0.1667, 0.1086], ["Si", 0.6667, 0.5, 0.1086], ["Si", 0.8333, 0.8333, 0.1086], ["Si", 0.6667, 1.0, 0.1086], ["Si", 0.8333, 0.3333, 0.1086], ["Si", 0.0, 0.6667, 0.1086], ["Si", 0.0, 0.1667, 0.1086], ["C", 0.1667, 0.6667, 0.1222], ["C", 0.3333, 0.0, 0.1222], ["C", 0.1667, 0.1667, 0.1222], ["C", 0.3333, 0.5, 0.1222], ["C", 0.5, 0.8333, 0.1222], ["C", 0.5, 0.3333, 0.1222], ["C", 0.6667, 0.6667, 0.1222], ["C", 0.8333, 0.0, 0.1222], ["C", 0.6667, 0.1667, 0.1222], ["C", 0.8333, 0.5, 0.1222], ["C", 0.0, 0.8333, 0.1222], ["C", 0.0, 0.3333, 0.1222], ["Si", 0.1667, 0.6667, 0.1629], ["Si", 0.3333, 0.0, 0.1629], ["Si", 0.1667, 0.1667, 0.1629], ["Si", 0.3333, 0.5, 0.1629], ["Si", 0.5, 0.8333, 0.1629], ["Si", 0.5, 0.3333, 0.1629], ["Si", 0.6667, 0.6667, 0.1629], ["Si", 0.8333, 0.0, 0.1629], ["Si", 0.6667, 0.1667, 0.1629], ["Si", 0.8333, 0.5, 0.1629], ["Si", 0.0, 0.8333, 0.1629], ["Si", 0.0, 0.3333, 0.1629], ["C", 1.0, 0.5, 0.1763], ["C", 0.1667, 0.8333, 0.1763], ["C", 0.0, 0.0, 0.1763], ["C", 0.1667, 0.3333, 0.1763], ["C", 0.3333, 0.6667, 0.1763], ["C", 0.3333, 0.1667, 0.1763], ["C", 0.5, 0.5, 0.1763], ["C", 0.6667, 0.8333, 0.1763], ["C", 0.5, 1.0, 0.1763], ["C", 0.6667, 0.3333, 0.1763], ["C", 0.8333, 0.6667, 0.1763], ["C", 0.8333, 0.1667, 0.1763], ["Si", 1.0, 0.5, 0.2171], ["Si", 0.1667, 0.8333, 0.2171], ["Si", 0.0, 0.0, 0.2171], ["Si", 0.1667, 0.3333, 0.2171], ["Si", 0.3333, 0.6667, 0.2171], ["Si", 0.3333, 0.1667, 0.2171], ["Si", 0.5, 0.5, 0.2171], ["Si", 0.6667, 0.8333, 0.2171], ["Si", 0.5, 1.0, 0.2171], ["Si", 0.6667, 0.3333, 0.2171], ["Si", 0.8333, 0.6667, 0.2171], ["Si", 0.8333, 0.1667, 0.2171], ["C", 0.1667, 0.6667, 0.2307], ["C", 0.3333, 0.0, 0.2307], ["C", 0.1667, 0.1667, 0.2307], ["C", 0.3333, 0.5, 0.2307], ["C", 0.5, 0.8333, 0.2307], ["C", 0.5, 0.3333, 0.2307], ["C", 0.6667, 0.6667, 0.2307], ["C", 0.8333, 0.0, 0.2307], ["C", 0.6667, 0.1667, 0.2307], ["C", 0.8333, 0.5, 0.2307], ["C", 0.0, 0.8333, 0.2307], ["C", 0.0, 0.3333, 0.2307], ["H", 0.1667, 0.6667, 0.2538], ["H", 0.3333, 0.0, 0.2538], ["H", 0.1667, 0.1667, 0.2538], ["H", 0.3333, 0.5, 0.2538], ["H", 0.5, 0.8333, 0.2538], ["H", 0.5, 0.3333, 0.2538], ["H", 0.6667, 0.6667, 0.2538], ["H", 0.8333, 0.0, 0.2538], ["H", 0.6667, 0.1667, 0.2538], ["H", 0.8333, 0.5, 0.2538], ["H", 0.0, 0.8333, 0.2538], ["H", 0.0, 0.3333, 0.2538], ["O", 0.1881, 0.068, 0.6677], ["O", 0.9925, 0.5045, 0.6278], ["Ga", 0.8954, 0.9812, 0.7045], ["O", 0.2369, 0.0515, 0.7761], ["O", 0.65, 0.7278, 0.791], ["La", 0.6977, 0.0592, 0.7619], ["Ga", 0.8154, 0.9072, 0.8011], ["O", 0.1877, 0.6433, 0.9207], ["O", 0.1392, 0.184, 0.8063], ["O", 0.3013, 0.3246, 0.8608], ["Ga", 0.3169, 0.5252, 0.8569], ["O", 0.9868, 0.6684, 0.6708], ["O", 0.4934, 0.5782, 0.8752], ["O", 0.3358, 0.5347, 0.8161], ["Ga", 0.3287, 0.0119, 0.6476], ["Ga", 0.6583, 0.6294, 0.9434], ["Ga", 0.6313, 0.2329, 0.8764], ["Ga", 0.4809, 0.0096, 0.6983], ["O", 0.8249, 0.1756, 0.9652], ["O", 0.1628, 0.3127, 0.6285], ["O", 0.3496, 0.6868, 0.6273], ["O", 0.2442, 0.0493, 0.844], ["O", 0.5977, 0.9556, 0.6724], ["O", 0.4702, 0.8582, 0.913], ["O", 0.6678, 0.6153, 0.7245], ["O", 0.5828, 0.8121, 0.842], ["Ga", 0.1392, 0.2526, 0.8853], ["O", 0.9114, 0.8701, 0.8293], ["Ga", 0.5826, 0.5956, 0.7612], ["O", 0.8944, 0.5625, 0.7305], ["O", 0.8053, 0.2639, 0.86], ["O", 0.716, 0.9012, 0.7229], ["La", 0.1853, 0.6326, 0.6669], ["O", 0.9751, 0.5901, 0.876], ["Ga", 0.6464, 0.1126, 0.6474], ["O", 0.9921, 0.9849, 0.6263], ["La", 0.4092, 0.2459, 0.8104], ["O", 0.6706, 0.3347, 0.9655], ["O", 0.6717, 0.8357, 0.625], ["La", 0.6514, 0.3433, 0.7371], ["O", 0.4664, 0.6541, 0.679], ["Ga", 0.812, 0.0951, 0.8522], ["O", 0.0675, 0.0347, 0.7263], ["Ga", 0.078, 0.048, 0.8355], ["Ga", 0.1545, 0.4731, 0.9388], ["Ga", 0.0116, 0.4912, 0.7412], ["O", 0.3899, 0.1338, 0.7199], ["O", 0.7701, 0.7746, 0.9156], ["O", 0.102, 0.0944, 0.9111], ["O", 0.7115, 0.97, 0.8814], ["Ga", 0.1682, 0.7014, 0.8844], ["O", 0.152, 0.3307, 0.9669], ["O", 0.812, 0.1661, 0.6272], ["La", 0.7292, 0.7359, 0.8673], ["Ga", 0.8289, 0.3306, 0.9442], ["O", 0.5972, 0.4651, 0.9174], ["O", 0.9666, 0.3491, 0.9165], ["O", 0.3199, 0.6463, 0.9653], ["Ga", 0.8443, 0.6439, 0.7005], ["O", 0.4032, 0.2032, 0.9032], ["O", 0.4899, 0.043, 0.866], ["O", 0.1131, 0.4094, 0.8617], ["O", 0.5787, 0.3503, 0.8568], ["Ga", 0.5846, 0.7231, 0.7096], ["La", 0.083, 0.369, 0.7993], ["Ga", 0.3349, 0.8028, 0.9431], ["Ga", 0.2541, 0.4267, 0.726], ["O", 0.1583, 0.5865, 0.7689], ["O", 0.4927, 0.9748, 0.9638], ["O", 0.311, 0.8789, 0.6765], ["O", 0.5048, 0.5032, 0.966], ["O", 0.3528, 0.1697, 0.6242], ["O", 0.7926, 0.0658, 0.8136], ["La", 0.475, 0.3656, 0.6602], ["Ga", 0.4834, 0.7213, 0.8102], ["O", 0.6784, 0.3477, 0.6259], ["O", 0.9032, 0.006, 0.7689], ["O", 0.8843, 0.3267, 0.7619], ["O", 0.4625, 0.8356, 0.7845], ["O", 0.0267, 0.0231, 0.9646], ["La", 0.7025, 0.9811, 0.9315], ["Ga", 0.4704, 0.393, 0.8841], ["O", 0.7178, 0.4751, 0.679], ["O", 0.844, 0.6713, 0.6253], ["O", 0.5174, 0.1545, 0.6681], ["O", 0.4834, 0.9953, 0.6236], ["Ga", 0.3367, 0.7248, 0.7564], ["O", 0.8287, 0.6646, 0.9643], ["Ga", 0.5277, 0.2838, 0.936], ["O", 0.5076, 0.5114, 0.625], ["Ga", 0.9602, 0.414, 0.8796], ["O", 0.9638, 0.1387, 0.6814], ["O", 0.3115, 0.3361, 0.7006], ["O", 0.186, 0.8333, 0.9634], ["Ga", 0.3206, 0.0443, 0.8787], ["O", 0.6685, 0.2373, 0.9164], ["O", 0.9924, 0.1177, 0.8611], ["Ga", 0.8325, 0.5083, 0.6455], ["Ga", 0.9864, 0.8275, 0.6493], ["O", 0.5332, 0.4184, 0.7733], ["O", 0.1411, 0.5011, 0.7123], ["O", 0.8745, 0.82, 0.6833], ["Ga", 0.1027, 0.1068, 0.7652], ["O", 0.1939, 0.8775, 0.8964], ["O", 0.6617, 0.8053, 0.9652], ["O", 0.1613, 0.8529, 0.6267], ["O", 0.3451, 0.1936, 0.9622], ["Ga", 0.2308, 0.1345, 0.7051], ["Ga", 0.5264, 0.7893, 0.6494], ["Ga", 0.3683, 0.0343, 0.7545], ["O", 0.4271, 0.6154, 0.7408], ["Ga", 0.0703, 0.1487, 0.6509], ["O", 0.5334, 0.156, 0.7759], ["Ga", 0.1891, 0.2091, 0.9431], ["Ga", 0.4987, 0.8702, 0.8726], ["O", 0.1738, 0.3106, 0.7575], ["La", 0.0178, 0.8518, 0.9311], ["O", 0.3757, 0.8842, 0.7346], ["O", 0.9922, 0.482, 0.9648], ["O", 0.6419, 0.138, 0.7208], ["O", 0.238, 0.3766, 0.9168], ["O", 0.3143, 0.709, 0.862]]}, "definitions": "The barrier for holes is the channel's valence edge less the insulator's, and that for electrons is the insulator's conduction edge less the channel's. By our own rule, the glass's valence edge passes over one filled level for every 20 anions, which in oxides usually puts it 0.2 to 0.7 eV under the highest, and with nitrogen can put it further. Its conduction edge passes over up to as many empty levels that are spread over fewer than ten atoms.", "run_times": ["r²SCAN and HSE06 on the channel's crystal (8 atoms): 8 s on 16 vCPUs (Intel Xeon).", "melt, quench and vibrations of the glass with PET-MAD, 6 runs (115 atoms): 2,805 to 3,115 s each on 4 vCPUs (AMD EPYC).", "r²SCAN relaxation of the glass in the DFT code, 6 runs (115 atoms): 160 to 260 s each on 16 vCPUs (AMD EPYC, Intel Xeon).", "levels of the glass in the DFT code, once with HSE06 and twice with dielectric-dependent PBE0, 6 runs (115 atoms): 448 to 508 s each on 16 vCPUs (AMD EPYC).", "melt and quench of the insulator on the channel with PET-MAD, 10 runs (290 atoms): 1,436 to 1,788 s each on 16 vCPUs (AMD EPYC).", "r²SCAN relaxation of the stack in the DFT code, 10 runs (386 atoms): 267 to 905 s each on 16 vCPUs (AMD EPYC, Intel Xeon)."]}